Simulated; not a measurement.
{"formula": "MnGa2S4", "space_group": "I-4", "property": "dielectric response", "method": {"name": "r²SCAN finite displacements for the vibrations and the Born charges, by forces and Berry phases, and HSE06 perturbation theory for the electronic permittivity, at 0 K, in its magnetic order and averaged over that order's domains", "program": "dft", "known_error": "In our tests of this method on magnetic insulators in which HSE06 gave a value, most of them with a U, the electronic permittivity was typically 5% from the measured one (12 crystals, whose mean errors reached 10%), and the static one typically 7% (15, many measured at room temperature, whose mean errors reached 21%)."}, "notes": ["The indices and the reflectance, at normal incidence, hold well below the gap and above the vibrations, and the polarisability is by Clausius and Mossotti's relation. A single permittivity is a mean over directions, and the single index and the reflectance follow from the mean electronic permittivity. The principal indices are listed lowest first, and the birefringence is their spread.", "Tensors have x along a and y in the plane of a and b, and a Born tensor is that of the atom at its site's listed position, with a row for each direction of the field. An element's sites are numbered in the structure's order.", "The listed frequencies are harmonic, at Γ and transverse, with each degenerate set given once. Stability away from Γ wasn't calculated.", "The static permittivity is for a cell that keeps its shape, so it leaves out any part from a piezoelectric strain.", "The remaining notes are on the crystal's structure and ground state.", "r²SCAN can choose the wrong magnetic order, or give one to a crystal that really has none."], "caution": "Some of these results are doubtful; see the notes after them.", "structure": {"cell": {"a": 5.457, "c": 10.281}, "sites": [["Mn", "2a", 0, 0, 0], ["Ga", "2b", 0, 0, 0.5], ["Ga", "2c", 0, 0.5, 0.25], ["S", "8g", 0.2394, 0.24, 0.369]], "relaxed_in": "r²SCAN", "starting_structure": "a calculated one from the Materials Project"}, "values": {"static_permittivity": 8.08, "electronic_permittivity": 5.12, "ionic_permittivity": 2.96, "refractive_index": 2.26, "principal_refractive_indices": [2.258, 2.258, 2.272], "birefringence": 0.013, "reflectance_below_the_gap": 0.15, "electronic_polarisability_Å3_per_formula_unit": 21.1, "static_permittivity_tensor": [[7.87, 0, 0], [0, 7.87, 0], [0, 0, 8.49]], "electronic_permittivity_tensor": [[5.1, 0, 0], [0, 5.1, 0], [0, 0, 5.16]], "born_charges_e": [{"site": "Mn", "mean": 1.91, "tensor": [[2.08, 0.27, 0], [-0.27, 2.08, 0], [0, 0, 1.57]]}, {"site": "Ga1", "mean": 2.7, "tensor": [[2.78, -0.5, 0], [0.5, 2.78, 0], [0, 0, 2.53]]}, {"site": "Ga2", "mean": 2.67, "tensor": [[2.43, 0.23, 0], [-0.23, 2.43, 0], [0, 0, 3.15]]}, {"site": "S", "mean": -1.82, "tensor": [[-1.7, -0.38, -0.38], [-0.38, -1.94, 0.5], [-0.28, 0.51, -1.81]]}], "infrared_active_frequencies_cm-1": [106, 113, 137, 162, 262, 271, 323, 333, 354, 356], "permittivity_that_each_adds": [0.2, 0.02, 0.09, 0.41, 0.24, 0.24, 1.23, 0.36, 0.07, 0.08], "other_optical_frequencies_cm-1": [214, 302, 353], "highest_polar_longitudinal_frequency_cm-1": 388}, "ground_state": {"method": "r²SCAN", "program": "dft", "energy_above_hull_meV_per_atom": 0, "magnetic_order": "antiferromagnetic"}, "notes_on_the_results": {"notes": ["Perturbation theory here doesn't take r²SCAN with spin, so the electronic permittivity is HSE06's, on the same structure. The field's k-mesh was a little too coarse. So HSE06's response is corrected by half of the change that PBEsol+U shows from that mesh to a converged one, since HSE06's electronic permittivity changed by about that share in our tests. Uncorrected, the mean electronic permittivity is 5.03.", "Of the 2.96 that the ions add to the mean permittivity, 1.23 comes from the vibration at 323 cm⁻¹ (kinetic energy 63% S and 34% Ga), 0.41 from that at 162 cm⁻¹ (58% Ga and 42% S) and 0.36 from that at 333 cm⁻¹ (82% S and 16% Ga). The lowest vibration that adds 0.1 or more is at 106 cm⁻¹ (43% S, 33% Mn and 25% Ga), and adds 0.20. The polar vibrations' mean frequency, weighted by what each adds and taken over inverse squares, is 216 cm⁻¹.", "The lowest optical vibration's kinetic energy is 43% S, 33% Mn and 25% Ga, and the highest one's 83% S and 15% Ga.", "For comparison, the crystal was relaxed again and calculated wholly in PBEsol, with a U of 3.9 eV on Mn. Its volume there is 1.3% smaller. That gives a mean electronic permittivity of 5.92 and a static one of 8.85, with the lowest vibration at 100 cm⁻¹. That relaxation, and any run in PBEsol with phonons or Berry phases, count in this record's times, but not in its values.", "The remaining notes are on the crystal's structure and ground state.", "Without a U, the gap in r²SCAN of a compound with moments on an open d shell can be several times too narrow."]}, "run_times": {"this_property": ["r²SCAN finite-difference Γ-point phonons with their ground state (14 atoms, 60 k-points, spin-polarised): 20 min on 16 vCPUs (AMD EPYC).", "r²SCAN single point with Berry-phase polarisation, 43 runs (14 atoms, 90 k-points, spin-polarised): 80 s to 2.4 min each on 16 vCPUs, summing to 69 min.", "HSE06 single point (14 atoms, 18 k-points, spin-polarised): 30 s on 16 vCPUs (AMD EPYC).", "HSE06 DFPT permittivity and Born charges with their ground state (14 atoms, 18 k-points, spin-polarised): 17 min on 32 vCPUs (AMD EPYC).", "PBEsol+U single point (14 atoms, 32 k-points, spin-polarised): 23 s on 4 vCPUs (AMD EPYC).", "PBEsol+U single point, 2 runs (14 atoms, 140 k-points, spin-polarised): 16 s each on 16 vCPUs (AMD EPYC).", "PBEsol+U single point with band energies, 4 runs (14 atoms, 140 k-points, spin-polarised): from 16 s (bands at 16 k-points) to 34 s (bands at 100 k-points) on 16 vCPUs, summing to 1.7 min.", "PBEsol+U DFPT permittivity and Born charges with their ground state (14 atoms, 18 k-points, spin-polarised): 69 s on 16 vCPUs (AMD EPYC).", "PBEsol+U DFPT permittivity and Born charges with their ground state (14 atoms, 60 k-points, 576-point k-mesh for the field's response in a reduced basis, spin-polarised): 8.1 min on 32 vCPUs (AMD EPYC).", "PBEsol+U relaxation (14 atoms, 32 k-points, spin-polarised, 6 steps): 14 s on 16 vCPUs (AMD EPYC).", "PBEsol+U DFPT Γ-point phonons, permittivity and Born charges with their ground state (14 atoms, 60 k-points, spin-polarised): 30 min on 16 vCPUs (AMD EPYC).", "Together these used 47 vCPU-hours."]}}